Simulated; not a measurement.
{"formula": "VMnAlB2", "space_group": "Amm2", "property": "altermagnetism and spin splitting", "method": {"name": "r²SCAN", "program": "dft", "known_error": "Its classing of a given order agreed with a second analysis for all 137 antiferromagnets in our tests, so it is as sure as the calculated order and structure."}, "notes": ["In the calculated order, spins are opposed in all of the Mn–Mn pairs at 2.95 Å and in none at 3.07 Å. The real crystal's pattern can be another.", "The remaining notes are on the crystal's structure and ground state.", "r²SCAN can give a metal moments that are too large, or that the real one lacks, and can choose the wrong order."], "structure": {"cell": {"a": 3.072, "b": 2.952, "c": 10.975}, "sites": [["V", "2a", 0, 0, 0], ["Mn", "2a", 0, 0, 0.2934], ["Al", "2b", 0.5, 0, 0.6483], ["B", "2b", 0.5, 0, 0.4427], ["B", "2b", 0.5, 0, 0.8555]], "relaxed_in": "r²SCAN", "starting_structure": "a calculated one from the Open Quantum Materials Database"}, "values": {"is_altermagnet": false, "largest_spin_moment_within_a_sphere_μB": 2.57}, "ground_state": {"method": "r²SCAN", "program": "dft", "energy_above_hull_meV_per_atom": 81, "magnetic_order": "antiferromagnetic"}, "notes_on_the_results": {"notes": ["It isn't an altermagnet, since a translation takes one spin's atoms to the other's, which makes the two spins' bands the same at every k-point. None of the orders that were searched is one."]}}